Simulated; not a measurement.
{"formula": "K2Sb2(SO4)F6", "space_group": "P2_1/c", "property": "effective masses", "method": {"name": "r²SCAN without spin–orbit coupling or phonons, as the bare bands' conductivity masses, averaged over each edge's carriers at 300 K", "program": "The DFT code and BoltzTraP2 26.3.1"}, "notes": ["A carrier's mass is the harmonic mean over directions.", "The distance to the next band is the least at one k-point, among the states within 0.1 eV of the edge.", "Spin–orbit coupling on its heavy atoms can change the masses markedly.", "Values are capped at 50 mₑ. A heavier mass is only rough, and the interpolation's noise can make it far too light.", "Coordinates of k are in the reciprocal axes of the conventional cell.", "The remaining notes are on the crystal's structure and ground state.", "The gap in r²SCAN is typically 20 to 30% too narrow, by our tests."], "caution": "Some of these results are doubtful; see the notes after them.", "values": {"electron_mass_mₑ": 3.7, "electron_masses_by_direction_mₑ": {"at 24° from [101]": 2.2, "along b": 3.0, "at 16° from [10−1]": 45}, "electron_density_of_states_mass_mₑ": 5.1, "effective_density_of_conduction_states_at_300_K_per_cm3": 2.9e+20, "conduction_bottom_at": "Γ", "distance_to_the_next_conduction_band_eV": 0.0, "hole_mass_mₑ": 4.5, "hole_masses_by_direction_mₑ": {"along b": 2.4, "at 23° from [101]": 4.3, "at 17° from [10−1]": "over 50"}, "hole_density_of_states_mass_mₑ": 6.4, "effective_density_of_valence_states_at_300_K_per_cm3": 4e+20, "valence_top_at": "zone-boundary point k = (0.5, 0, 0)", "distance_to_the_next_valence_band_eV": 0.0}, "structure": {"cell": {"a": 9.146, "b": 5.725, "c": 19.16, "beta": 103.51}, "sites": [["K", "4e", 0.0212, 0.2457, 0.4273], ["K", "4e", 0.3582, 0.2409, 0.1738], ["Sb", "4e", 0.1756, 0.7524, 0.7787], ["Sb", "4e", 0.3142, 0.7208, 0.5006], ["S", "4e", 0.3666, 0.2266, 0.3779], ["O", "4e", 0.2322, 0.1271, 0.8502], ["O", "4e", 0.3531, 0.1216, 0.4468], ["O", "4e", 0.38, 0.0441, 0.3249], ["O", "4e", 0.4956, 0.6243, 0.6079], ["F", "4e", 0.0703, 0.5232, 0.2051], ["F", "4e", 0.1024, 0.716, 0.9468], ["F", "4e", 0.1367, 0.5339, 0.6968], ["F", "4e", 0.2098, 0.0194, 0.045], ["F", "4e", 0.2644, 0.555, 0.0671], ["F", "4e", 0.355, 0.6451, 0.249]], "relaxed_in": "r²SCAN", "starting_structure": "a measured one from the Crystallography Open Database"}, "ground_state": {"method": "r²SCAN", "program": "dft", "energy_above_hull_meV_per_atom": 0, "magnetic_order": "none"}, "notes_on_the_results": {"notes": ["The valence band comes within 0.02 eV of its top at Γ too.", "Holes, whose edge lies at the zone-boundary point k = (0.5, 0, 0): 2.38 mₑ along b, 4.29 at 23° from [101] and 77 at 17° from [10−1], with a harmonic mean of 4.50. Their band comes within 0.02 eV of that edge at Γ, where the gap counts as direct. Their density-of-states mass, with all bands and valleys, is 6.35 mₑ. At the edge's own wavevector, the next band lies 0.10 eV lower. Among the states within 0.1 eV of the edge, that vertical distance falls to zero."], "on_the_method": {"known_error": "We have no test on bands as narrow as its electrons' and holes', whose masses depend strongly on the functional, and whose real carriers often hop as small polarons."}}, "run_times": {"this_property": ["r²SCAN single point with band energies, 7 runs (60 atoms, 12 k-points): from 20 s (bands at 2 k-points) to 2.9 min (bands at 320 k-points) on 16 vCPUs, summing to 11 min.", "BoltzTraP2, band interpolation and Boltzmann transport (60 atoms, 14 bands, 593 irreducible k-points): 10 s on 4 vCPUs (AMD EPYC).", "Together these used 2.8 vCPU-hours."]}}